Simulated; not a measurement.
{"formula": "Mn3ZnGa2", "space_group": "P4/mmm", "property": "Bader charges", "method": {"name": "r²SCAN, with Bader's analysis of the density", "program": "our DFT code", "known_error": "In our tests on over 100 crystals, our DFT code's and VASP's mean charges of an element differed by 0.01 e in the median, and by about 0.3 e at most, in perchlorates, where our DFT code's match a calculation with all the electrons."}, "notes": ["A Bader charge is not an oxidation state: in a salt it's usually smaller, and in an alloy it also counts how the atoms share the space.", "Our own script averages the atoms' charges, and gives any maximum of the density on a bond between two like atoms of a non-metal or metalloid to those atoms.", "Electrons between the atoms, as in an electride, count as an atom's unless the density has a maximum there.", "The remaining notes are on the crystal's structure and ground state.", "r²SCAN can give a metal moments that are too large, or that the real one lacks, and can choose the wrong order.", "r²SCAN's large moments on Mn made several metals' volumes over 5% too large in our tests."], "caution": "The crystal's structure or ground state is in some doubt; see the notes after the results.", "values": {"mean_charges_e": {"Mn": 0.34, "Zn": -0.32, "Ga": -0.35}, "mean_basin_volumes_Å3": {"Mn": 12.8, "Zn": 14.9, "Ga": 15.6}}, "structure": {"cell": {"a": 2.796, "c": 10.811}, "sites": [["Mn", "1a", 0, 0, 0], ["Mn", "2g", 0, 0, 0.3331], ["Zn", "1d", 0.5, 0.5, 0.5], ["Ga", "2h", 0.5, 0.5, 0.1674]], "relaxed_in": "r²SCAN", "starting_structure": "a calculated one from the Alexandria database"}, "ground_state": {"method": "r²SCAN", "program": "our DFT code", "energy_above_hull_meV_per_atom": 26, "magnetic_order": "ferrimagnetic"}, "notes_on_the_results": {"notes": ["The remaining notes are on the crystal's structure and ground state.", "Against the structure on which the magnetic orders were first compared, the lowest one's relaxation strains the crystal by up to 3.5%."]}, "run_times": {"this_property": ["Our DFT code, r²SCAN single point with Bader charges (6 atoms, 1,296 k-points, spin-polarised): 58 s on 4 vCPUs (AMD EPYC)."]}}